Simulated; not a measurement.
{"formula": "Sr3Cu2RhO9", "space_group": "P-3m1", "property": "magnetic ground state among collinear orders", "method": {"name": "r²SCAN", "program": "dft", "known_error": "On insulators without a U in our tests, it told rightly whether a magnet has a net moment or is an antiferromagnet in 124 of 135, missed measured ordered moments by 0.4 μB on average, and gave an order to 9 of 22 that really have none. Its competing phases and elements may have used any of our builds. Put on one zero, their energies agreed within 0.13 meV per atom in nine of ten, but about one magnetic run in fifty ended in another state."}, "notes": ["The moments are spins alone, and a site's is that within a sphere whose radius is about 0.4 of its atom's shortest bond. That holds only a third to three quarters of a 4d or 5d ion's spin.", "A label such as O2 counts that element's sites, in the structure's order."], "caution": "Some of these results are doubtful; see the notes after them.", "values": {"magnetic_order": "antiferromagnetic", "kind_of_order_is_decided_in_this_method": true, "net_moment_μB_per_formula_unit": 0.0, "site_moments_μB": {"Cu": [0.65, -0.65], "Rh": [1.25, -1.25], "O2": [0.25, -0.25]}, "list_of_orders": [{"order": "the ground state's order (spins opposed in all of the Cu–Cu pairs at 3.81 Å, none of the Cu–Rh pairs at 3.92 Å, none of the Rh–Rh pairs at 5.48 Å and all at 6.74 Å)", "energy_meV_per_magnetic_atom": -34}, {"order": "spins opposed in all of the Cu–Cu pairs at 3.81 Å, half of the Cu–Rh pairs at 3.92 Å, none of the Rh–Rh pairs at 5.48 Å and none at 6.74 Å", "energy_meV_per_magnetic_atom": -29}, {"order": "spins opposed in 2/3 of the Rh–Rh pairs at 5.48 Å and all at 6.74 Å (no moment on Cu)", "energy_meV_per_magnetic_atom": -8.4}, {"order": "parallel spins (no moment on Cu)", "energy_meV_per_magnetic_atom": 0}, {"order": "spins opposed in all of the Cu–Cu pairs at 3.81 Å, all of the Cu–Rh pairs at 3.92 Å, none of the Rh–Rh pairs at 5.48 Å and all at 6.74 Å", "energy_meV_per_magnetic_atom": 2.5}]}, "structure": {"cell": {"a": 5.476, "c": 6.751}, "sites": [["Sr", "1a", 0, 0, 0], ["Sr", "2d", "1/3", "2/3", 0.3238], ["Cu", "2d", "1/3", "2/3", 0.8426], ["Rh", "1b", 0, 0, 0.5], ["O", "3e", 0.5, 0, 0], ["O", "6i", 0.1655, 0.8345, 0.6636]], "relaxed_in": "r²SCAN", "starting_structure": "a calculated one from the Alexandria database"}, "ground_state": {"method": "r²SCAN", "program": "dft", "energy_above_hull_meV_per_atom": 48}, "notes_on_the_results": {"notes": ["By their coarse meshes of k-points, the list's energies can be several meV off.", "Spins are opposed in all of the Cu–Cu pairs at 3.81 Å and in none of the Cu–Rh pairs at 3.92 Å. The spins form (001) layers 2.1 to 2.3 Å apart, three up and three down. The pairs that O bridges at over 140° are Cu–O–Cu at 3.81 Å (180°), all opposed; and Cu–O–Rh at 3.92 Å (178°), all parallel.", "This is the lowest state found from 13 collinear starts. The list's distances and energies, per Cu or Rh atom, are from rougher runs with fewer k-points, on the structure relaxed from parallel spins. With the two compared states relaxed and with the full k-points, this state lies 35 meV per Cu or Rh atom below parallel spins. The list leaves out further states, from −7.7 up.", "Without a U, the gap in r²SCAN of a compound with moments on an open d shell can be several times too narrow.", "The ground state leaves out spin–orbit coupling, which is strong on Rh, and can change or remove the moments, and with them the order and any gap."]}}